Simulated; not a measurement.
{"formula": "MgTiAu2", "space_group": "Fm-3m", "property": "plasma frequency and Fermi velocity", "method": {"name": "r²SCAN", "program": "The DFT code and BoltzTraP2 26.3.1", "known_error": "In our tests on 28 metals, its plasma frequencies missed the measured ones by 13% in the median and were mostly too high, most of all in the magnets Fe and FeSn, at 1.7 and 2.6 times the measured."}, "notes": ["BoltzTraP2 interpolated the bands from 104 irreducible k-points. The sums over the Fermi surface are at 300 K, without spin–orbit coupling. The plasma frequency is Drude's, unscreened. All electrons are taken to have one mean free path λ, which isn't calculated. Correlations that make electrons heavier are left out."], "values": {"plasma_frequency_eV": 4.9, "rms_fermi_velocity_1e5_m_per_s": 5.11, "resistivity_times_mean_free_path_1e-16_ohm_m2": 11.3}, "structure": {"cell": {"a": 6.494}, "sites": [["Mg", "4a", 0, 0, 0], ["Ti", "4b", 0.5, 0.5, 0.5], ["Au", "8c", 0.25, 0.25, 0.25]], "relaxed_in": "r²SCAN", "starting_structure": "a calculated one from the Alexandria database"}, "ground_state": {"method": "r²SCAN", "program": "dft", "energy_above_hull_meV_per_atom": 42, "magnetic_order": "none"}, "notes_on_the_results": {"notes": ["On their own k-mesh, these sums have 0.60 states per eV and atom at the Fermi level."]}, "run_times": {"this_property": ["r²SCAN single point with band energies, 3 runs (4 atoms, 9×9×9 k-mesh): from 7 s (bands at 47 k-points) to 10 s (bands at 320 k-points) on 4 vCPUs (AMD EPYC), summing to 25 s.", "BoltzTraP2, band interpolation and Boltzmann transport, 2 runs (4 atoms, 4 bands): 8 s (104 irreducible k-points) and 10 s (47 irreducible k-points) on 4 vCPUs (AMD EPYC).", "Together these used 2.9 vCPU-minutes."]}}